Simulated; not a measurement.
{"formula": "Y4AgSe3", "space_group": "Cmmm", "property": "Bader charges", "method": {"name": "r²SCAN, with Bader's analysis of the density", "program": "our DFT code", "known_error": "In our tests on over 100 crystals, our DFT code's and VASP's mean charges of an element differed by 0.01 e in the median, and by about 0.3 e at most, in perchlorates, where our DFT code's match a calculation with all the electrons."}, "notes": ["A Bader charge is not an oxidation state: in a salt it's usually smaller, and in an alloy it also counts how the atoms share the space.", "Our own script averages the atoms' charges, and gives any maximum of the density on a bond between two like atoms of a non-metal or metalloid to those atoms.", "Electrons between the atoms, as in an electride, count as an atom's unless the density has a maximum there."], "values": {"mean_charges_e": {"Ag": -1.97, "Y": 1.7, "Se": -1.62}, "mean_basin_volumes_Å3": {"Ag": 34.7, "Y": 16.4, "Se": 32.1}}, "structure": {"cell": {"a": 8.353, "b": 11.659, "c": 4.038}, "sites": [["Ag", "2a", 0, 0, 0], ["Y", "4h", 0.2487, 0, 0.5], ["Y", "4i", 0, 0.2498, 0], ["Se", "2b", 0.5, 0, 0], ["Se", "4f", 0.25, 0.25, 0.5]], "relaxed_in": "r²SCAN", "starting_structure": "a calculated one from the Alexandria database"}, "ground_state": {"method": "r²SCAN", "program": "our DFT code", "energy_above_hull_meV_per_atom": 31, "magnetic_order": "none"}, "run_times": {"this_property": ["Our DFT code, r²SCAN single point with Bader charges (8 atoms, 432 k-points): 33 s on 4 vCPUs (AMD EPYC)."]}}